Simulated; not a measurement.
{"material": "amorphous Si₇₉B₂₁ oxynitride with 51% N", "family": "silicate glasses and oxynitrides", "design": {"base": "Si", "second": "B", "second_percent": 21, "third": null, "third_percent": 0, "fourth": null, "fourth_percent": 0, "nitrogen": 51}, "nominal_atomic_percent": {"B": 8.37, "N": 30.68, "O": 29.48, "Si": 31.47}, "method": "One cell of this glass, which learned potentials quenched from the melt and DFT then relaxed. One cell's values scatter about the glass's. Springs kept the hot anions from pairing. So fast a quench leaves more disorder than a real glass has, and the composition may really crystallise or unmix. VASP then calculated the cells in r²SCAN+rVV10 at one k-point, without spin. A cell counts as relaxed if no force is over 0.15 eV/Å. A learned potential proposes how the ions follow a strain or a field, and directions in which it slides are pinned. That can leave one cell's modulus a fifth too high. The moduli are Voigt's averages, an upper bound. Neighbours are counted within 1.32 times the cation's usual distance to its three nearest anions, and their means are over the cations. The mean bond length averages each kind of bond's median. The formation energy is from the elements' crystals and molecules, whose runs had their own cutoff and k-meshes, with no correction. The electrons' responses are plain r²SCAN's. The spectrum is of independent electrons on a finer mesh, with the empty bands raised by HSE06's shift. Tauc's line is fitted where α is 30,000 to 200,000 per cm, and no gap is given where it ends well below the cells' lowest transitions. The index is at 633 nm, from ε∞ in a finite field, with that spectrum's dispersion.", "check_against_measurements": {"summary": "Against measurements on dense films and bulk glasses of oxides and oxynitrides, this method's mean error, and its root-mean-square error in a change, were: density 1% low and 5% (45 cases); Young's modulus 18% low and 21% (29 cases); index 1% high and 3% (34 cases); dielectric constant κ 3% low and 37% (76 cases); Tauc gap 13% low and 23% (31 cases, and 1 with no value). Over amorphous materials of all sorts, they were 1% high and 2% for 50 bond lengths, and 1% high and 13% for 53 coordination numbers. No formation energy or thermal conductivity was compared.", "properties": {"density": {"bar": "met", "least_change_taken_as_resolved": "12%"}, "Young's modulus": {"bar": "missed, with an error in a change of 21% (23% among films), against a bar of 11% and 64% for predicting no change", "least_change_taken_as_resolved": "26%"}, "refractive index": {"bar": "missed, with an error in a change of 4.1% among films, against a bar of 3.5% and 19% for predicting no change", "least_change_taken_as_resolved": "7%"}, "dielectric constant κ": {"bar": "missed, with an error in a change of 37% (45% among films), against a bar of 15% and 90% for predicting no change", "least_change_taken_as_resolved": "57%"}, "Tauc gap": {"bar": "missed, with an error in a change of 23%, against a bar of 9% and 39% for predicting no change", "least_change_taken_as_resolved": "26%"}, "mean bond length": {"bar": "missed, with an error in a change of 2.7% among films, against a bar of 2% and 22% for predicting no change", "least_change_taken_as_resolved": "4%"}, "mean coordination number": {"bar": "missed, with an error in a change of 13% (15% among films), against a bar of 10% and 69% for predicting no change", "least_change_taken_as_resolved": "17%"}}}, "caution": "Some of these results are doubtful; see the notes after them.", "atoms_in_the_cell": {"B": 8, "N": 30, "O": 29, "Si": 31}, "density_g_per_cm3": 2.642, "youngs_modulus_gpa": 139.728, "mean_coordination": 3.769, "mean_bond_length_angstrom": 1.646, "formation_energy_ev_per_atom": -1.842, "static_dielectric_constant": 5.953, "refractive_index": 1.767, "tauc_gap_ev": 4.912, "bulk_modulus_gpa": 94.124, "shear_modulus_gpa": 55.776, "electronic_dielectric_constant": 3.056, "hse06_gap_between_levels_at_gamma_ev": 4.169, "failures": [], "structure_from_the_learned_potential": {"cubic_cell_side_angstrom": 10.518, "positions_angstrom": {"B": [[5.436, 9.978, 6.5], [7.669, 6.481, 8.249], [5.512, 6.811, 9.933], [9.341, 5.071, 7.108], [2.33, 0.724, 5.983], [1.328, 1.172, 2.265], [0.967, 9.043, 5.262], [3.513, 0.043, 2.174]], "N": [[6.473, 0.456, 6.203], [3.111, 9.351, 2.891], [7.966, 3.728, 0.426], [6.678, 7.083, 9.14], [5.43, 9.079, 7.669], [2.437, 1.32, 7.336], [9.956, 5.861, 0.256], [6.762, 9.198, 0.776], [8.257, 7.641, 7.608], [0.205, 8.294, 6.216], [8.182, 10.103, 8.201], [8.111, 5.178, 7.86], [4.543, 0.245, 1.177], [4.581, 10.087, 5.333], [0.539, 0.069, 9.217], [4.951, 2.924, 0.396], [2.449, 1.767, 10.149], [2.757, 1.284, 2.186], [1.247, 8.375, 0.821], [6.378, 4.136, 2.503], [5.345, 5.616, 0.232], [2.762, 9.494, 8.91], [2.149, 4.302, 6.664], [0.766, 8.371, 3.91], [10.513, 3.321, 9.763], [0.055, 8.03, 9.141], [2.07, 9.902, 5.47], [0.484, 2.298, 1.864], [9.776, 4.009, 6.229], [7.137, 3.355, 6.067]], "O": [[9.054, 1.302, 6.177], [0.695, 10.505, 2.446], [1.801, 4.287, 0.578], [4.466, 7.682, 9.837], [5.092, 5.043, 4.98], [3.315, 6.962, 7.65], [10.256, 6.064, 7.253], [0.919, 5.891, 4.88], [5.938, 3.917, 8.63], [7.575, 6.353, 1.502], [5.279, 6.634, 2.859], [8.961, 6.812, 4.751], [5.441, 2.234, 4.297], [4.532, 3.077, 6.518], [7.739, 8.341, 3.164], [9.006, 2.591, 3.967], [8.186, 2.598, 8.437], [3.802, 7.544, 4.83], [1.435, 5.734, 8.958], [9.591, 4.606, 2.498], [8.956, 1.185, 10.329], [9.214, 8.314, 1.038], [2.593, 1.818, 5.17], [8.298, 9.315, 5.474], [3.615, 4.532, 8.886], [6.924, 1.455, 1.433], [6.396, 7.341, 5.181], [6.212, 10.451, 3.283], [0.88, 3.506, 4.21]], "Si": [[2.674, 5.449, 7.949], [2.96, 2.771, 6.503], [0.661, 4.895, 10.074], [7.035, 8.639, 8.36], [9.972, 7.65, 7.588], [0.009, 7.187, 4.859], [1.202, 2.759, 0.375], [3.976, 8.328, 8.43], [4.892, 4.239, 9.829], [6.18, 10.515, 1.612], [8.716, 5.081, 1.219], [5.962, 5.569, 1.842], [7.231, 3.727, 7.755], [1.443, 9.044, 2.467], [8.718, 2.811, 5.556], [7.811, 7.971, 4.708], [6.538, 3.013, 1.297], [9.396, 0.167, 9.199], [10.337, 7.511, 0.254], [5.717, 0.662, 4.623], [1.304, 9.052, 9.701], [8.075, 0.056, 6.488], [3.785, 1.725, 0.771], [0.81, 4.43, 5.549], [10.246, 3.234, 3.092], [5.581, 3.504, 5.33], [5.107, 6.609, 4.482], [2.15, 0.666, 8.846], [8.9, 2.777, 9.893], [7.715, 8.156, 1.588], [3.396, 9.138, 4.586]]}}, "structure_relaxed_by_dft": {"cubic_cell_side_angstrom": 10.499, "positions_angstrom": {"B": [[5.42, 9.975, 6.489], [7.642, 6.454, 8.238], [5.479, 6.802, 9.925], [9.324, 5.056, 7.096], [2.335, 0.73, 5.955], [1.345, 1.18, 2.27], [0.961, 9.04, 5.265], [3.53, 0.029, 2.158]], "N": [[6.458, 0.473, 6.186], [3.115, 9.324, 2.873], [7.964, 3.719, 0.418], [6.632, 7.055, 9.109], [5.413, 9.081, 7.66], [2.445, 1.327, 7.313], [9.932, 5.854, 0.244], [6.83, 9.184, 0.748], [8.229, 7.618, 7.6], [0.2, 8.287, 6.216], [8.146, 10.087, 8.186], [8.1, 5.155, 7.852], [4.56, 0.229, 1.155], [4.578, 10.057, 5.308], [0.544, 0.073, 9.164], [4.948, 2.914, 0.393], [2.459, 1.766, 10.126], [2.778, 1.278, 2.182], [1.257, 8.37, 0.806], [6.38, 4.124, 2.503], [5.307, 5.606, 0.246], [2.753, 9.483, 8.879], [2.15, 4.306, 6.644], [0.754, 8.362, 3.902], [0.006, 3.324, 9.726], [10.49, 8.053, 9.15], [2.067, 9.893, 5.452], [0.507, 2.306, 1.859], [9.762, 4.001, 6.213], [7.129, 3.35, 6.041]], "O": [[9.057, 1.29, 6.154], [0.709, 10.492, 2.448], [1.808, 4.298, 0.569], [4.445, 7.69, 9.842], [5.052, 5.021, 4.972], [3.325, 6.956, 7.64], [10.238, 6.055, 7.239], [0.92, 5.894, 4.868], [5.926, 3.923, 8.618], [7.545, 6.336, 1.492], [5.264, 6.619, 2.868], [8.933, 6.793, 4.746], [5.424, 2.224, 4.267], [4.538, 3.057, 6.507], [7.619, 8.292, 3.193], [8.991, 2.58, 3.946], [8.165, 2.581, 8.41], [3.764, 7.517, 4.826], [1.441, 5.766, 8.944], [9.574, 4.615, 2.5], [8.963, 1.186, 10.309], [9.261, 8.221, 1.226], [2.593, 1.835, 5.14], [8.263, 9.29, 5.474], [3.595, 4.511, 8.859], [6.929, 1.454, 1.414], [6.359, 7.296, 5.225], [6.19, 10.428, 3.255], [0.884, 3.507, 4.194]], "Si": [[2.67, 5.449, 7.925], [2.961, 2.776, 6.486], [0.663, 4.902, 10.044], [7.011, 8.62, 8.34], [9.938, 7.636, 7.577], [10.499, 7.186, 4.853], [1.214, 2.762, 0.36], [3.972, 8.326, 8.422], [4.871, 4.232, 9.811], [6.198, 10.491, 1.584], [8.7, 5.07, 1.211], [5.935, 5.552, 1.848], [7.211, 3.716, 7.734], [1.444, 9.022, 2.462], [8.71, 2.799, 5.538], [7.764, 7.936, 4.732], [6.539, 3.009, 1.286], [9.376, 0.144, 9.184], [10.321, 7.504, 0.285], [5.707, 0.654, 4.604], [1.293, 9.046, 9.67], [8.054, 0.063, 6.48], [3.792, 1.71, 0.767], [0.811, 4.431, 5.532], [10.23, 3.232, 3.077], [5.574, 3.489, 5.304], [5.074, 6.587, 4.492], [2.149, 0.677, 8.819], [8.893, 2.769, 9.861], [7.71, 8.124, 1.621], [3.388, 9.117, 4.566]]}}, "notes_on_the_results": {"known_limit": "Over the 6 cells of amorphous Si₇₉B₂₁ oxynitride with 51% N, 7 of the 49 B atoms have only two neighbours. The learned potential's fast quench often leaves such atoms, so boron's coordination here, and the properties that depend on it, needn't be a real glass's. "}, "run_times": ["melt and quench on the learned potential PET-MAD-S 1.6 (with VASP's single points, to correct its pressure), 6 runs (98 to 100 atoms): 3,528 to 7,263 s each on 4 vCPUs (AMD EPYC, Intel Xeon).", "r²SCAN+rVV10 relaxation in VASP, 6 runs (98 to 100 atoms): 289 to 716 s each on 16 vCPUs (AMD EPYC, Intel Xeon).", "r²SCAN response to a field in VASP, 3 runs (98 to 100 atoms): 770 to 1,076 s each on 16 vCPUs (AMD EPYC, Intel Xeon).", "r²SCAN+rVV10 force constants in VASP, 3 runs (98 to 100 atoms): 527 to 1,113 s each on 16 vCPUs (AMD EPYC).", "r²SCAN+rVV10 elastic constants in VASP, 6 runs (98 to 100 atoms): 699 to 1,027 s each on 16 vCPUs (AMD EPYC, Intel Xeon).", "HSE06 levels in VASP, 4 runs (98 to 100 atoms): 89 to 622 s each on 16 vCPUs (AMD EPYC, Intel Xeon).", "r²SCAN optical spectrum in VASP, 4 runs (98 to 100 atoms): 286 to 1,243 s each on 16 vCPUs (AMD EPYC, Intel Xeon).", "r²SCAN response to a field in VASP, with no result: 61 s on 16 vCPUs (Intel Xeon)."]}